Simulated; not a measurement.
{"formula": "Na4Ce3HoS8", "space_group": "R-3m", "property": "effective masses", "method": {"name": "r²SCAN without spin–orbit coupling or phonons, as the bare bands' conductivity masses, averaged over each edge's carriers at 300 K", "program": "Our DFT code and BoltzTraP2 26.3.1", "known_error": "We have no test on magnets or on bands as narrow as its holes', whose masses depend strongly on the functional, and whose real carriers often hop as small polarons."}, "notes": ["A carrier's mass is the harmonic mean over directions.", "The distance to the next band is the least at one k-point, among the states within 0.1 eV of the edge.", "A density-of-states mass is that of one band with both spins which would hold as many carriers.", "Real 4f levels, which are left out, can lie within the gap, and then take the place of a band edge.", "Spin–orbit coupling splits a degenerate valence top, and can make the holes' density-of-states mass lighter.", "The moments are held in their order, which a real crystal may have lost at 300 K. Another order, even of nearly the same energy, can halve or double a heavy mass.", "Values are capped at 50 mₑ. A heavier mass is only rough, and the interpolation's noise can make it far too light.", "The calculated cell is nearly 4 copies of a smaller one. That folds the bands, so the next band can be the same one, brought from another wavevector.", "The remaining notes are on the crystal's structure and ground state.", "Ho is calculated as trivalent, with its 4f electrons held in the core, so their moment and levels are left out. Its PAW file is pslibrary's, regenerated with an added f projector that was set by agreement with VASP.", "r²SCAN leaves the 4f electron of trivalent Ce at the Fermi level, which can make an insulator a metal. A partly filled 4f shell has several states in r²SCAN, and a calculation can end in one that is up to 0.1 eV per atom above the lowest.", "Beside the open 4f shell of trivalent Ce, Eu or Yb, the gap in r²SCAN usually opens at the 4f levels, and was 4 to 8 times too narrow in our tests on five oxides.", "r²SCAN can choose the wrong magnetic order, or give one to a crystal that really has none."], "caution": "Some of these results are doubtful; see the notes after them.", "structure": {"cell": {"a": 8.23, "c": 19.856}, "sites": [["Na", "3a", 0, 0, 0], ["Na", "9e", 0.5, 0, 0], ["Ce", "9d", 0.5, 0, 0.5], ["Ho", "3b", 0, 0, 0.5], ["S", "6c", 0, 0, 0.2456], ["S", "18h", 0.1615, 0.8385, 0.5772]], "relaxed_in": "r²SCAN", "starting_structure": "a calculated one from the Alexandria database"}, "values": {"electron_mass_mₑ": 1.3, "electron_masses_by_direction_mₑ": {"in the ab plane": 1.3, "along c": 1.2}, "electron_density_of_states_mass_mₑ": 0.66, "effective_density_of_conduction_states_at_300_K_per_cm3": 1.3e+19, "distance_to_the_next_conduction_band_of_its_spin_eV": 0.04, "distance_to_the_conduction_bottom_of_the_other_spin_eV": 0.15, "hole_mass_mₑ": "over 50", "hole_masses_by_direction_mₑ": {"in the ab plane": "over 50", "along c": "over 50"}, "hole_density_of_states_mass_mₑ": 23, "effective_density_of_valence_states_at_300_K_per_cm3": 2.8e+21, "distance_to_the_next_valence_band_of_its_spin_eV": 0.0, "distance_to_the_valence_top_of_the_other_spin_eV": 2.05}, "ground_state": {"method": "r²SCAN", "program": "our DFT code", "energy_above_hull_meV_per_atom": 7, "magnetic_order_without_the_4f_moments_of_Ho": "ferromagnetic", "kind_of_order_is_decided_in_this_method": false}, "notes_on_the_results": {"notes": ["Holes: 78 mₑ in the ab plane and 450 along c, with a harmonic mean of 110. Their density-of-states mass, that of one band with both spins which would hold as many carriers as all their valleys do, is 23.2 mₑ. Two bands of one spin meet at the edge, to within 5 meV. The other spin's edge lies about 2.05 eV lower.", "The gap of these bands, 0.73 eV, is well under HSE06's, 2.80, so their edges may be other states than the real ones, or have other shapes.", "The conduction band may be cerium's 4f, which r²SCAN misplaces.", "The remaining notes are on the crystal's structure and ground state.", "The magnetic order is undecided, since the lowest states are too close to rank with confidence."]}, "run_times": {"this_property": ["Our DFT code, r²SCAN single point with band energies, 5 runs (16 atoms, 128 k-points, spin-polarised): from 9 s (bands at 19 k-points) to 40 s (bands at 320 k-points) on 16 vCPUs (AMD EPYC), summing to 1.8 min.", "BoltzTraP2, band interpolation and Boltzmann transport (16 atoms, 15 bands, 99 irreducible k-points): 6 s on 4 vCPUs (AMD EPYC).", "Together these used 29 vCPU-minutes."]}}